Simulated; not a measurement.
{"formula": "SrPdGaSn", "space_group": "R3m", "property": "relaxed structure and formation energy", "method": {"name": "r²SCAN", "program": "dft", "known_error": "On alloys and other crystals with few anions or none in our tests, it missed measured formation enthalpies by 0.05 eV per atom and volumes by 1.5% on average. Its competing phases and elements may have used any of our builds. Put on one zero, their energies agreed within 0.13 meV per atom in nine of ten, but about one magnetic run in fifty ended in another state."}, "notes": ["A learned potential took the relaxation's first steps, and DFT finished it. No distortion of lower symmetry was looked for, except any that an order of spins or orbitals brings, so the crystal may be unstable against one.", "The values with spin–orbit coupling rest on a further run, with no atom moved. All the others leave it out.", "The hull is built from a list of measured and predicted phases of these elements, in the same method. Most of those were relaxed by a learned potential and then loosely by DFT, which in a few left the potential's cell as it was.", "In our tests the cohesive energies of 22 transition metals missed by 0.4 eV per atom on average, and a compound carries its elements' errors in proportion.", "The states at the Fermi level are averaged over about 0.1 eV.", "Our list of phases has no other structure of this formula, so none was compared.", "r²SCAN puts grey tin, the reference for Sn, about 0.1 eV per atom too far below white tin, the metal (against the real difference in Mehl et al., arXiv:2010.07168). So a metal's formation energy can be about 0.1 eV too high for each Sn atom, as our fit to measured intermetallics also finds, with a wide scatter. That changes its energy above the hull only where elemental Sn is a competing phase."], "values": {"formation_energy_eV_per_atom": -0.675, "energy_above_hull_meV_per_atom": 52, "cohesive_energy_eV_per_atom": 3.67, "band_gap_eV": 0.0, "states_at_fermi_level_per_eV_per_atom": 0.42, "unenhanced_sommerfeld_coefficient_mJ_per_K2_per_mol_of_atoms": 0.99, "density_g_per_cm3": 6.39, "volume_Å3_per_atom": 24.84, "magnetic_order": "none", "formation_energy_with_spin_orbit_eV_per_atom": -0.673, "band_gap_with_spin_orbit_eV": 0.0, "states_at_fermi_level_with_spin_orbit_per_eV_per_atom": 0.42, "dimensions_of_bonding": 3, "is_polar": true, "nearest_neighbours_Å": {"Pd–Ga": 2.57, "Pd–Sn": 2.78, "Sr–Ga": 3.29}, "neighbours": {"Sr": "3 Ga at 3.29 Å, 4 Pd (1 at 3.42 and 3 at 3.56 Å) and 4 Sn (3 at 3.43 and 1 at 3.61 Å)", "Pd": "3 Ga at 2.57 Å, 3 Sn at 2.78 Å and 4 Sr (1 at 3.42 and 3 at 3.56 Å)", "Ga": "3 Pd at 2.57 Å, 3 Sn at 2.96 Å and 3 Sr at 3.29 Å", "Sn": "3 Pd at 2.78 Å, 3 Ga at 2.96 Å and 4 Sr (3 at 3.43 and 1 at 3.61 Å)"}, "lowest_mixture_of_other_formulas": [{"formula": "SrPdSn2", "space_group": "Cmcm", "share_of_atoms": 0.375, "formation_energy_eV_per_atom": -0.716, "structure_is_by_analogy": true}, {"formula": "SrPdGa3", "space_group": "Cmcm", "share_of_atoms": 0.312, "formation_energy_eV_per_atom": -0.659, "structure_is_from": "the Materials Project"}, {"formula": "SrPd3Ga2", "space_group": "P6/mmm", "share_of_atoms": 0.188, "formation_energy_eV_per_atom": -0.812, "structure_is_from": "OQMD"}, {"formula": "SrSn", "space_group": "Cmcm", "share_of_atoms": 0.125, "formation_energy_eV_per_atom": -0.795, "structure_is_from": "the Materials Project"}], "energy_above_that_mixture_meV_per_atom": 52}, "structure": {"cell": {"a": 4.407, "c": 17.721}, "sites": [["Sr", "3a", 0, 0, 0], ["Pd", "3a", 0, 0, 0.1932], ["Ga", "3a", 0, 0, 0.5489], ["Sn", "3a", 0, 0, 0.7965]], "relaxed_in": "r²SCAN", "before_relaxation": {"source": "a calculated one from the Alexandria database", "space_group": "R3m", "cell": {"a": 4.466, "c": 17.562}, "sites": [["Sr", "3a", 0, 0, 0], ["Pd", "3a", 0, 0, 0.193], ["Ga", "3a", 0, 0, 0.5499], ["Sn", "3a", 0, 0, 0.796]]}}, "notes_on_the_results": {"notes": ["The formation energy is relative to fcc Sr (ferromagnetic in r²SCAN, unlike the real metal; the moments lower that metal by about 8 meV per Sr atom), fcc Pd (ferromagnetic in r²SCAN, unlike the real metal; the moments lower that metal by about 10 meV per Pd atom), α-Ga and grey Sn.", "No moments survive from a start with parallel spins."]}, "run_times": {"relaxation_and_ground_state": ["The learned potential PET-MAD, first guess at the structure, which DFT may not use (4 atoms): 12 s on 4 vCPUs (Intel Xeon).", "r²SCAN single point, 3 runs (4 atoms): from 6 s (320 k-points, light settings) to 9 s (108 k-points, spin-polarised) on 4 vCPUs (AMD EPYC), summing to 23 s.", "r²SCAN relaxation (4 atoms, 500 k-points, 6 steps): 15 s on 4 vCPUs (AMD EPYC).", "r²SCAN relaxation (4 atoms, 2,560 k-points, 4 steps): 15 s on 16 vCPUs (AMD EPYC).", "r²SCAN single point with band energies (4 atoms, 500 k-points, bands at 278 k-points): 19 s on 4 vCPUs (AMD EPYC).", "r²SCAN single point with density of states (4 atoms, 1,600 k-points): 25 s on 4 vCPUs (AMD EPYC).", "r²SCAN+SOC single point with density of states (4 atoms, 1,600 k-points): 23 s on 16 vCPUs (AMD EPYC).", "Together these used 16 vCPU-minutes."]}}